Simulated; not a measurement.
{"formula": "DyOF", "space_group": "R-3m", "property": "infrared spectrum", "method": {"name": "r²SCAN, from the harmonic vibrations at Γ and the Born charges", "program": "our DFT code", "known_error": "In our tests of r²SCAN on 200 measured infrared and Raman lines of 41 crystals, half of the frequencies were within 1.6% and nine in ten within 7%, soft ones worst, but no intensity was compared with a measurement; none of those tests used our PAW files with 4f in the core."}, "notes": ["By symmetry, the optical modes are 3A1g + 3Eg, seen in Raman spectra alone; and 2A2u + 2Eu, seen in infrared spectra alone.", "Only a few kinds of bond are examined in naming a mode's motion, so it may also stretch others.", "The lines are at their harmonic, transverse frequencies. Stability away from Γ wasn't calculated. Intensities are areas, averaged over directions and for a mole of the formula as it's written. A relative one has the largest as 100, and is null where symmetry forbids the line. Brackets give the direction of the field that is absorbed. Only the main shares of the kinetic energy are given.", "The remaining notes are on the crystal's structure and ground state.", "Dy is calculated as trivalent, with its 4f electrons held in the core, so their moment and levels are left out. Its PAW file is pslibrary's, regenerated with an added f projector that was set by agreement with VASP.", "The gap in r²SCAN is usually too narrow, but the 4f levels that are left out, above all Pr's and Tb's, can really lie inside a wide gap, and make the real one narrower still."], "caution": "Some of these results are doubtful; see the notes after them.", "structure": {"cell": {"a": 3.789, "c": 18.845}, "sites": [["Dy", "6c", 0, 0, 0.2417], ["O", "6c", 0, 0, 0.1213], ["F", "6c", 0, 0, 0.3696]], "relaxed_in": "r²SCAN", "starting_structure": "a calculated one from the Materials Project"}, "values": {"infrared_active_lines": 4, "strongest_line_cm-1": 221, "its_intensity_km_per_mol": 549, "total_intensity_km_per_mol": 1521, "highest_polar_longitudinal_frequency_cm-1": 584, "lines": [{"frequency_cm-1": 104, "symmetry": "Eg", "relative_intensity": null, "raman_active": true, "kinetic_energy": "Dy 97%"}, {"frequency_cm-1": 187, "symmetry": "A1g", "relative_intensity": null, "raman_active": true, "kinetic_energy": "Dy 92%"}, {"frequency_cm-1": 221, "symmetry": "Eu (⊥ c)", "relative_intensity": 100, "raman_active": false, "kinetic_energy": "F 81%", "motion": "stretches Dy–F"}, {"frequency_cm-1": 236, "symmetry": "A2u (∥ c)", "relative_intensity": 64, "raman_active": false, "kinetic_energy": "F 72%, Dy 16%", "motion": "stretches Dy–F"}, {"frequency_cm-1": 309, "symmetry": "Eg", "relative_intensity": null, "raman_active": true, "kinetic_energy": "F 90%", "motion": "stretches Dy–F"}, {"frequency_cm-1": 351, "symmetry": "A1g", "relative_intensity": null, "raman_active": true, "kinetic_energy": "F 90%", "motion": "stretches Dy–F"}, {"frequency_cm-1": 424, "symmetry": "Eu (⊥ c)", "relative_intensity": 97, "raman_active": false, "kinetic_energy": "O 87%", "motion": "stretches Dy–O"}, {"frequency_cm-1": 476, "symmetry": "Eg", "relative_intensity": null, "raman_active": true, "kinetic_energy": "O 90%", "motion": "stretches Dy–O"}, {"frequency_cm-1": 483, "symmetry": "A1g", "relative_intensity": null, "raman_active": true, "kinetic_energy": "O 95%", "motion": "stretches Dy–O"}, {"frequency_cm-1": 490, "symmetry": "A2u (∥ c)", "relative_intensity": 16, "raman_active": false, "kinetic_energy": "O 80%, F 18%", "motion": "stretches Dy–O"}]}, "ground_state": {"method": "r²SCAN", "program": "our DFT code", "energy_above_hull_meV_per_atom": 0, "magnetic_order_without_4f_moments": "none"}, "notes_on_the_results": {"notes": ["The second strongest line, at 424 cm⁻¹, is 97% as strong as the strongest, so a small error could make them change places.", "The Born charges, as means over directions and each element's atoms, are 3.72 for Dy, −2.25 for O and −1.47 for F."]}, "run_times": {"this_property": ["Our DFT code, r²SCAN DFPT Γ-point phonons, permittivity and Born charges with their ground state (6 atoms, 108 k-points): 36 s on 4 vCPUs (AMD EPYC 9R45)."]}}